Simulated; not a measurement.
{"formula": "BaCuF6", "space_group": "P-1", "property": "effective masses", "method": {"name": "r²SCAN without spin–orbit coupling or phonons, as the bare bands' conductivity masses, averaged over each edge's carriers at 300 K", "program": "The DFT code and BoltzTraP2 26.3.1"}, "notes": ["A carrier's mass is the harmonic mean over directions.", "The distance to the next band is the least at one k-point, among the states within 0.1 eV of the edge.", "The moments are held in their order, which a real crystal may have lost at 300 K. Another order, even of nearly the same energy, can halve or double a heavy mass.", "Values are capped at 50 mₑ. A heavier mass is only rough, and the interpolation's noise can make it far too light.", "The remaining notes are on the crystal's structure and ground state.", "r²SCAN can choose the wrong magnetic order, or give one to a crystal that really has none."], "caution": "Some of these results are doubtful; see the notes after them.", "values": {"electron_mass_mₑ": 6.4, "electron_masses_by_direction_mₑ": {"at 14° from [110]": 3.1, "at 14° from [101]": 8.3, "at 16° from [011]": 47}, "electron_density_of_states_mass_mₑ": 6.9, "effective_density_of_conduction_states_at_300_K_per_cm3": 4.6e+20, "distance_to_the_next_conduction_band_of_its_spin_eV": 0.55, "hole_mass_mₑ": 8.1, "hole_masses_by_direction_mₑ": {"along [1−1−1]": 3.1, "at 8° from [110]": 34, "at 11° from [101]": "over 50"}, "hole_density_of_states_mass_mₑ": 11, "effective_density_of_valence_states_at_300_K_per_cm3": 9.8e+20, "distance_to_the_next_valence_band_of_its_spin_eV": 0.36}, "structure": {"cell": {"a": 4.655, "b": 4.839, "c": 4.952, "alpha": 97.47, "beta": 98.89, "gamma": 98.61}, "sites": [["Ba", "1a", 0, 0, 0], ["Cu", "1h", 0.5, 0.5, 0.5], ["F", "2i", 0.185, 0.5669, 0.282], ["F", "2i", 0.2782, 0.1919, 0.5661], ["F", "2i", 0.4235, 0.731, 0.8158]], "relaxed_in": "r²SCAN", "starting_structure": "a calculated one from the Open Quantum Materials Database"}, "ground_state": {"method": "r²SCAN", "program": "dft", "energy_above_hull_meV_per_atom": 2, "magnetic_order": "antiferromagnetic"}, "notes_on_the_results": {"notes": ["Holes: 3.08 mₑ along [1−1−1], 34.3 at 8° from [110] and 60 at 11° from [101], with a harmonic mean of 8.09. Their density-of-states mass, with all bands and valleys, is 11.5 mₑ. At the edge's own wavevector, the next band of its spin lies 0.45 eV lower. Among the states within 0.1 eV of the edge, that vertical distance falls to about 0.36 eV.", "The gap of these bands, 0.38 eV, is well under HSE06's, 1.97, but HSE06 can overstate the gaps of such compounds, so either may be the nearer.", "The real crystal may be a metal, without these band edges.", "The magnetic cell is twice as large as the crystal's primitive cell. That folds the bands, so the next band can be the same one, brought from another wavevector.", "The remaining notes are on the crystal's structure and ground state.", "Without a U, the gap in r²SCAN of a compound with moments on an open d shell can be several times too narrow."], "on_the_method": {"known_error": "We have no test on magnets or on bands as narrow as its electrons' and holes', whose masses depend strongly on the functional, and whose real carriers often hop as small polarons."}}, "run_times": {"this_property": ["r²SCAN single point with band energies, 4 runs (16 atoms, 192 k-points, spin-polarised): from 37 s to 73 s (both of those: bands at 320 k-points) on 16 vCPUs (AMD EPYC), summing to 3.2 min.", "BoltzTraP2, band interpolation and Boltzmann transport (16 atoms, 6 bands, 391 irreducible k-points): 5 s on 4 vCPUs (AMD EPYC).", "Together these used 52 vCPU-minutes."]}}